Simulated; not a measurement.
{"formula": "Sn2Nb2O7", "space_group": "C2/m", "property": "surface energy and band edges", "of": {"face": "(1 1 -1)", "termination": "2 O, with SnNb at 0.28 Å beneath it as cut"}, "method": {"name": "r²SCAN on a slab, with HSE06 for the band edges that are marked so", "program": "dft", "known_error": "In our tests on ten faces, ionisation energies were on average 0.4 eV off in HSE06 and 0.8 in r²SCAN, and up to 1.1 and 1.7 too low (MgO), and seven faces' affinities 0.3 and 0.4 eV off on average, and up to 0.9 and 1.2; the surface energy is untested."}, "notes": ["The band edges are the crystal's own, and leave out the face's states in the gap.", "The cut breaks 5.0 Nb–O (1.84 Å) and 5.0 Sn–O (2.37 Å) bonds per nm², for the two new faces together.", "The slab is bare and stoichiometric. A learned potential (PET-OMat) chose its cut and starting positions, from which r²SCAN relaxed it, with its middle held. A reconstruction may have been missed.", "The values leave out spin–orbit coupling.", "The remaining notes are on the crystal's structure and ground state.", "The gap in r²SCAN is typically 20 to 30% too narrow, by our tests."], "caution": "Some of these results are doubtful; see the notes after them.", "values": {"surface_energy_J_per_m2": 0.31, "ionisation_energy_eV": 6.9, "electron_affinity_eV": 4.97, "ionisation_energy_hse06_eV": 7.24, "electron_affinity_hse06_eV": 4.71, "gap_at_face_eV": 1.8, "filled_surface_states_above_valence_top_eV": 0.12, "tensile_surface_stress_averaged_over_directions_N_per_m": -1.1, "outer_atoms_move_out_from_slab_middle_A": {"O": {"least": -0.36, "greatest": 1.1}}}, "structure": {"cell": {"a": 8.043, "b": 7.209, "c": 5.433, "beta": 93.94}, "sites": [["Sn", "4g", 0, 0.2641, 0], ["Nb", "4i", 0.2417, 0, 0.5007], ["O", "2c", 0, 0, 0.5], ["O", "4i", 0.3871, 0, 0.7972], ["O", "8j", 0.1977, 0.3111, 0.7021]], "relaxed_in": "r²SCAN", "starting_structure": "a calculated one from the Alexandria database", "slab": {"atoms": 55, "thickness_A": 19.5, "surface_cell": {"a": 5.4, "b": 7.46, "gamma": 87.6}}}, "ground_state": {"method": "r²SCAN", "program": "dft", "energy_above_hull_meV_per_atom": 100, "magnetic_order": "none"}, "notes_on_the_results": {"notes": ["Relaxing moves O atoms by up to 1.7 Å, so the values are of a face that has rearranged, and may no longer end as it was cut.", "The surface stress isn't converged with thickness: a thinner slab gives -1.3 N/m."]}, "run_times": {"this_property": ["The learned potential PET-OMat, first guess at the structure, which DFT may not use (11 atoms): 11 s on 4 vCPUs (AMD EPYC).", "The learned potential PET-OMat, screening and relaxations of candidate slabs, 3 runs (at most 128 atoms): from 87 s (1 face) to 6.3 min (12 faces) on 16 vCPUs, summing to 10 min.", "r²SCAN relaxation in a fixed cell, 6 runs (cell with vacuum): from 14 s (33 atoms, 6 k-points, 7 steps) to 32 s (55 atoms, 9 k-points, 8 steps) on 16 vCPUs (AMD EPYC), summing to 2.1 min.", "r²SCAN single point, 8 runs: from 6 s (11 atoms, 84 k-points) to 28 s (33 atoms, 12 k-points, cell with vacuum) on 4 vCPUs (AMD EPYC), summing to 2.0 min.", "r²SCAN single point, 4 runs (cell with vacuum): from 12 s (33 atoms, 12 k-points) to 24 s (55 atoms, 12 k-points) on 16 vCPUs (AMD EPYC), summing to 68 s.", "r²SCAN single point with band energies, 3 runs (cell with vacuum): from 30 s (33 atoms, 16 k-points, bands at 38 k-points) to 50 s (55 atoms, 12 k-points, bands at 29 k-points) on 16 vCPUs (AMD EPYC), summing to 2.0 min.", "r²SCAN single point with band energies, 2 runs (11 atoms, bands at 1 k-point): 5 s (45 k-points) and 7 s (75 k-points) on 4 vCPUs (AMD EPYC).", "HSE06 single point with band energies (11 atoms, 75 k-points, bands at 6 k-points): 18 s on 16 vCPUs (AMD EPYC).", "HSE06 single point, 3 runs (cell with vacuum): from 27 s to 43 s (both of those: 33 atoms, 6 k-points) on 16 vCPUs (AMD EPYC), summing to 97 s.", "Together these used 4.8 vCPU-hours.", "These runs were for 3 cuts of its faces together."]}}